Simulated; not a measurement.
{"formula": "NaCuTiS3", "space_group": "Pnma", "property": "point defect", "of": {"defect": "Mn on Cu's site"}, "method": {"name": "r²SCAN supercell at one k-point, searched from several starting structures in PBEsol, corrected for its size, and set against HSE06's band edges", "program": "VASP 6.6.1, with our DFT code for the band edges and the permittivity, and pydefect 0.10.1 for the correction", "known_error": "Twenty-nine levels of Ti to Cu, nearly all in tetrahedral semiconductors, were 0.2 eV from measured ones on average, but both in gaps of over 3.5 eV were 0.8 too high; formation energies were 0.5 eV off for Schottky and Frenkel pairs, nearly all in halides, and a like calculation of neutral oxygen vacancies was 0.8 eV off."}, "notes": ["Charges from +4 to 0 were calculated, in a supercell of 72 atoms whose images lie 9.6 Å apart. There, at one mean-value k-point, away from Γ, VASP relaxed 27 defect structures with PBEsol, and then, with r²SCAN, the best at each charge that the defect held. A relaxation stops, often at its first step in the second functional, once it is predicted to gain under 4 meV more in the first or 8 meV in the second, and that gain is counted. One that runs out of steps may have up to 50 meV left. The size correction (after Kumagai and Oba) uses a static permittivity of 10 to 74 by axis, from our DFT code's perturbation theory with r²SCAN. That functional gives this crystal a direct gap of only 0.29 eV, so the permittivity is a rough one, from a coarse k-mesh that avoids the points of high symmetry.", "Only the nearest neighbours are listed, so longer bonds may be left out.", "The remaining notes are on the crystal's structure and ground state.", "r²SCAN puts Cu's and Ag's filled d levels too high, so such a compound's gap is typically 0.6 to 1.1 eV too narrow, and can close."], "caution": "Some of these results are doubtful; see the notes after them.", "values": {"host_band_gap_eV": 0.96, "stable_charges": [1, 0], "further_charges_may_be_stable": true, "transition_levels": [{"charges": "+1/0", "above_valence_band_eV": 0.73, "below_conduction_band_eV": 0.23}], "formation_energy_with_fermi_level_at_valence_band_top_eV": {"+1": -0.03, "0": 0.7}, "formation_energy_with_fermi_level_in_mid_gap_eV": 0.45, "growth_for_these_energies": {"favours_the_defect": "most", "chemical_potentials_from_elements_at_0_K_eV": {"Mn": -1.19, "Cu": 0.0}, "in_equilibrium_with": ["elemental Cu", "solid MnS from the Materials Project", "solid Na₂Ti₃S₆ from Alexandria", "solid Na₃MnTi₂S₆ from Alexandria"]}, "unpaired_electrons": {"+1": 5, "0": 4}, "capture_of_a_carrier": {"charge_before": 0, "captures": "hole", "zero_phonon_line_eV": 0.73, "relaxation_energy_eV": 0.34, "mean_phonon_energy_meV": 31, "huang_rhys_factor": 11.0, "classical_barrier_to_nonradiative_capture_eV": 0.12, "emission_peak_if_radiative_eV": 0.4, "emission_width_at_300_K_eV": 0.33}}, "structure": {"cell": {"a": 12.886, "b": 3.572, "c": 9.587}, "sites": [["Na", "4c", 0.234, 0.25, 0.0421], ["Cu", "4c", 0.4885, 0.25, 0.5947], ["Ti", "4c", 0.0116, 0.25, 0.3258], ["S", "4c", 0.0948, 0.25, 0.5653], ["S", "4c", 0.3665, 0.25, 0.761], ["S", "4c", 0.401, 0.25, 0.3728]], "relaxed_in": "r²SCAN", "starting_structure": "a calculated one from the Materials Project"}, "ground_state": {"method": "r²SCAN", "program": "our DFT code", "energy_above_hull_meV_per_atom": 0, "magnetic_order": "none"}, "notes_on_the_results": {"notes": ["Aligned by the mean electrostatic potential, HSE06's valence-band top lies 0.42 eV below r²SCAN's, and its conduction-band bottom 0.24 eV above r²SCAN's, whose gap is 0.29 eV with the supercell's settings. Unless it is said below, a deep level stays put while those edges move, so its depth changes by that edge's shift.", "At a charge of +1, with five unpaired electrons and 87% of the atoms' spin on one Mn, it has 4 S at 2.31 to 2.38 Å and 2 Cu at 2.61 Å, where Cu had 4 S at 2.24 to 2.41 Å and 2 Cu at 2.56 Å. At a charge of 0, with four unpaired electrons and 80% of the atoms' spin on one Mn, it has 4 S at 2.33 to 2.41 Å and 2 Cu at 2.62 Å, where Cu had 4 S at 2.24 to 2.41 Å and 2 Cu at 2.56 Å.", "At a charge of 0 the defect can capture a hole from the valence-band top, which frees 0.73 eV. The atoms then move, by 1.5 amu^½ Å in mass-weighted distance, and give 0.34 eV to phonons, so the emission peaks at 0.40 eV. Of that relaxation, 0.15 eV is the correction for the cell's size, mostly for the ions' polarisation beyond it. The motion and its forces are only those within the cell. By the forces that set off that motion, the phonons' mean energy is 31 meV, and so the Huang–Rhys factor is 11. That makes the band 0.24 eV wide at half its height in the cold, and 0.33 eV at 300 K. The two states' parabolas cross 0.12 eV up, which is the classical barrier to capture without light. Any error in HSE06's gap passes into these energies. Stiff modes rule the phonons' mean energy, so the Huang–Rhys factor is a lower bound. This isn't the light of a transition within Mn's own d or f shells, which wasn't calculated. In our tests in GaN, this method's emission peaks were 0.15 to 0.9 eV too low.", "Where Mn has a partly filled d or f shell, its levels are less sure, since r²SCAN misplaces such a shell. No run was made at a negative charge, since the search stops where PBEsol shows no level of the defect's own for more electrons, so such a state isn't ruled out.", "These further numbers aren't settled. A state at a charge of +2 isn't counted, since some of the charge is in a band. If it is counted, then by r²SCAN's own states, at +2, +1 and 0, (+2/+1) lies 0.01 eV above the valence-band top. A carrier in a wide orbital is counted from its band edge there, and moves with it from r²SCAN to HSE06. The energy of so spread a hole depends on the cell. At its one k-point, the perfect crystal's highest filled level lies 0.20 eV below the valence-band top.", "Elemental Mn is taken as antiferromagnetic, body-centred cubic δ-Mn. That came out below α-Mn, the real form at room temperature, in the collinear magnetic orders that we calculated. With the Fermi level less than 0.03 eV above the valence-band top its energy is below zero, so it would form until it had pushed the Fermi level back."]}, "run_times": {"this_property": ["Our DFT code, r²SCAN single point (24 atoms, 20 k-points): 12 s on 4 vCPUs (AMD EPYC).", "Our DFT code, HSE06 single point with band energies, 2 runs (24 atoms, 48 k-points): 2.6 min (bands at 1 k-point) and 3.3 min (bands at 5 k-points) on 32 vCPUs (AMD EPYC).", "Our DFT code, HSE06 single point (24 atoms, 48 k-points): 2.5 min on 32 vCPUs (AMD EPYC).", "Our DFT code, r²SCAN single point with band energies (24 atoms, 48 k-points, bands at 4 k-points): 13 s on 4 vCPUs (AMD EPYC).", "Our DFT code, r²SCAN DFPT permittivity and Born charges with their ground state (24 atoms, 24 k-points): 6.5 min on 16 vCPUs (AMD EPYC).", "Our DFT code, r²SCAN DFPT Γ-point phonons with their ground state (24 atoms, 24 k-points): 51 min on 16 vCPUs (AMD EPYC).", "pydefect, finite-size charge corrections, 24 runs: 2 to 4 s each on 4 vCPUs, summing to 69 s.", "Its runs, timed or not, include those on the perfect crystal, and any on an element, but not those behind its hull of competing phases."]}}